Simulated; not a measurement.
{"material": "amorphous SiO₂/largely crystalline HfO₂ with an oxide layer of 50% Be and 50% Y", "family": "dipole layers between amorphous silica and largely crystalline hafnia", "design": {"dopant": "Be", "codopant": "Y", "share": 50}, "added_cations_1e14_per_cm2": {"Be": 3.63, "Y": 3.63}, "method": "Learned potentials made this structure. NEP89 quenched the two films, and PET-MAD relaxed them, and then, with every mass set to 25 u, melted the middle of the stack at 5000 K, held it at 3200 K for 4.5 ps, cooled it to 1400 K in 9 ps and then to 100 K, and relaxed it. r²SCAN at 500 eV (PAW, Γ point, dipole correction) then relaxed it for up to 12 steps, towards 0.12 eV/Å. Atoms tagged 0 stayed where the potentials put them, and those tagged 2 moved as one body. The undoped stacks' and crystalline oxides' values were calculated beforehand in the DFT code, with the same PAW files. A threshold shift is the vacuum step of a blank, which is the same stack with a layer of HfO₂, less this stack's.", "check_against_measurements": "This method missed its check: for six elements, differences between mean shifts were 0.32 V off, where 0.25 was allowed and predicting no change gives 0.44. That supports a large change's direction, and not its size. The other quantities are unchecked. No measured shift was compared for Be. Measured with Y alone, in other stacks: −0.14 V for 0.1 nm of its oxide, and −0.22 V for 0.7 nm (Zheng et al., IEEE Transactions on Electron Devices, 2022).", "limits": "There is no silicon channel, gate metal or fixed charge, and the layer was put at the interface by hand. The potentials have no explicit long-range electrostatics. PET-MAD's energies favour large dipoles more than r²SCAN's do, so it probably exaggerates differences between layers. The slab's free faces can set its gap. The melt's height is fixed by an assumed volume for each oxide, which the added thickness mostly repeats.", "note": "This is one small glass. Its step scatters from glass to glass by 0.6 to 1.2 V, depending on the layer, so only the mean of many is a prediction. A state's shares are as the DFT code divides it among the atoms, and another division would give other shares.", "zero_of_the_shifts": "The blank only adds HfO₂ to HfO₂, which should shift nothing, yet its vacuum step lies 0.26 ± 0.05 V from that of the stack with no layer, for an unknown cause. So the zero of these shifts is unsure by about that much, and those from the blank were mostly more negative than the measured ones. This layer's mean shift is negative from the blank and positive from the stack with no layer, so the calculation doesn't show which way it moves a threshold.", "threshold_shift_of_all_cells_V": {"mean": -0.148, "standard_error": 0.07, "cells": 128, "mean_from_the_stack_with_no_layer": 0.117}, "r2SCAN": {"vacuum_step_hafnia_less_silica_eV": -1.351, "slab_gap_eV": 3.875, "highest_filled_state_shares": {"O": 0.95, "Si": 0.0, "Hf": 0.03, "Y": 0.01, "Be": 0.0}, "lowest_empty_state_shares": {"O": 0.39, "Si": 0.0, "Hf": 0.6, "Y": 0.0, "Be": 0.0}, "threshold_shift_V": 0.056, "largest_force_left_eV_per_angstrom": 0.096, "dopants": {"Be": {"effective_coordination_number": 2.97, "oxygen_bond_angstrom": 1.552, "share_of_its_oxygens_on_Si": 0.42, "share_of_its_oxygens_on_Hf": 0.58}, "Y": {"effective_coordination_number": 5.26, "oxygen_bond_angstrom": 2.241, "share_of_its_oxygens_on_Si": 0.42, "share_of_its_oxygens_on_Hf": 0.63}}, "Si_O_Si_bridges": 43, "oxygens_on_one_Si": 10, "O_O_bonds": 0}, "structure_from_the_learned_potentials": {"cell_angstrom": [10.5, 10.5, 28.0], "elements": "O O Si O O O O Si O O O Si O O O Si O Si Si O O O O O O O Si O Si Si O O O Si O O Si O Si O Si O O O O Si O O Si O Si O O O O Si O O Si O O Si Si O O Si Si O Si Si O O O O Hf O O O O O O O O O Hf Hf O Hf Hf O O Hf O Hf O O O Hf O Hf Hf O O O O O O Hf Hf O O O Hf Hf O O Hf O Hf O O Hf O O O Hf O O O O Hf Hf O Hf O O O Hf O O O O Hf Hf O Y Y Be O O Be O Be Be Y O O Y O O O O", "tags": "100010011000011001001011001001101010111110011001111100111000010011110011221211122212221211122112112121212221221112121211222212211112221121112121111111111111111111", "positions_angstrom": [[6.392, 9.14, 9.692], [10.329, 9.98, 5.279], [3.38, 1.358, 5.982], [6.757, 5.049, 8.176], [0.77, 9.183, 9.717], [6.169, 8.656, 5.479], [4.841, 9.188, 7.661], [3.677, 9.142, 11.72], [8.952, 6.442, 12.465], [3.032, 5.545, 5.054], [8.821, 7.913, 5.355], [7.364, 7.682, 6.023], [7.902, 3.769, 6.207], [8.26, 7.511, 10.191], [3.171, 2.031, 10.235], [0.332, 0.782, 6.098], [10.494, 8.426, 7.388], [4.172, 2.069, 8.989], [10.331, 9.633, 8.477], [9.469, 2.91, 8.203], [9.355, 4.037, 10.641], [4.723, 3.605, 8.804], [4.954, 4.038, 13.015], [5.295, 0.916, 9.227], [10.488, 4.592, 6.499], [1.016, 7.548, 5.089], [10.335, 3.442, 9.476], [3.54, 8.05, 5.717], [9.413, 3.357, 6.643], [6.044, 5.005, 12.344], [1.524, 0.893, 12.137], [0.295, 0.471, 7.701], [0.614, 2.249, 10.218], [10.304, 8.426, 5.757], [6.279, 6.298, 13.282], [1.853, 0.997, 5.662], [0.814, 8.226, 11.042], [7.326, 8.55, 12.546], [5.935, 7.914, 13.214], [8.365, 1.824, 11.96], [1.918, 2.192, 11.241], [9.912, 2.078, 5.775], [6.963, 6.157, 5.719], [5.751, 5.268, 10.747], [0.849, 4.596, 8.969], [3.625, 4.202, 5.82], [1.872, 6.428, 7.22], [2.114, 8.633, 11.914], [7.716, 8.526, 9.054], [3.827, 9.38, 10.108], [6.041, 4.308, 9.442], [9.878, 8.823, 11.809], [3.558, 1.579, 7.589], [3.666, 2.724, 5.131], [6.992, 3.14, 10.068], [5.042, 9.812, 9.146], [4.708, 7.953, 12.154], [4.324, 0.111, 5.515], [2.386, 6.914, 5.736], [5.187, 4.408, 6.188], [7.48, 7.823, 7.622], [8.538, 7.803, 11.769], [4.714, 9.126, 6.06], [2.556, 3.998, 7.044], [0.609, 6.666, 11.008], [8.067, 3.262, 11.269], [5.05, 2.9, 14.176], [2.082, 3.398, 12.259], [6.7, 4.818, 6.565], [1.29, 4.928, 7.456], [7.472, 4.184, 12.47], [8.786, 9.75, 8.924], [6.396, 5.797, 22.881], [1.146, 8.551, 21.121], [1.507, 3.776, 14.193], [1.138, 5.823, 20.93], [0.039, 4.405, 15.704], [4.578, 8.575, 18.155], [8.681, 2.242, 16.344], [4.65, 8.553, 21.109], [4.649, 0.578, 20.924], [6.397, 0.547, 22.877], [9.74, 7.284, 18.781], [2.894, 5.798, 22.875], [9.899, 9.671, 21.418], [8.145, 1.834, 22.514], [1.609, 3.722, 17.755], [8.145, 7.083, 22.511], [1.147, 0.253, 18.729], [3.009, 8.94, 15.167], [2.959, 1.206, 18.403], [4.646, 1.836, 22.508], [4.645, 3.301, 21.119], [4.808, 0.093, 18.323], [6.444, 4.789, 19.262], [9.896, 8.236, 22.946], [0.71, 9.73, 16.991], [8.231, 9.063, 18.554], [6.394, 8.238, 22.933], [5.92, 3.798, 17.508], [4.646, 7.088, 22.503], [0.144, 4.873, 13.209], [6.394, 2.988, 22.942], [5.688, 8.528, 14.652], [1.142, 3.299, 21.118], [9.893, 5.794, 22.881], [8.152, 8.548, 21.121], [1.129, 8.305, 15.64], [9.892, 4.418, 21.411], [9.893, 2.986, 22.939], [1.596, 6.965, 17.153], [9.767, 4.406, 19.219], [8.311, 5.782, 18.81], [2.893, 4.419, 21.411], [9.94, 9.806, 19.371], [2.9, 8.237, 22.932], [2.856, 5.229, 17.091], [9.9, 0.545, 22.89], [9.973, 3.515, 17.344], [2.968, 6.19, 19.087], [2.894, 2.987, 22.938], [2.899, 9.67, 21.407], [8.152, 0.572, 20.933], [4.647, 5.823, 20.926], [8.104, 4.783, 17.085], [1.144, 1.834, 22.51], [2.901, 0.546, 22.875], [0.152, 1.604, 17.671], [6.541, 9.904, 19.27], [6.125, 1.713, 13.743], [9.968, 0.674, 15.897], [6.396, 4.419, 21.413], [8.143, 3.294, 21.118], [1.143, 7.085, 22.51], [3.99, 3.605, 17.901], [10.055, 7.308, 15.102], [8.144, 5.822, 20.929], [1.329, 7.366, 19.115], [5.84, 3.384, 15.532], [2.355, 9.168, 19.236], [1.142, 0.576, 20.929], [4.924, 10.421, 16.329], [6.403, 9.67, 21.408], [5.012, 6.842, 18.854], [4.896, 5.791, 17.195], [9.072, 5.581, 14.605], [6.832, 1.018, 15.891], [4.539, 9.107, 15.491], [3.554, 2.398, 14.495], [0.764, 1.922, 14.769], [10.337, 5.789, 12.017], [8.489, 0.687, 14.24], [2.773, 2.715, 18.046], [7.545, 1.459, 13.267], [2.603, 0.446, 14.138], [6.017, 1.803, 17.874], [2.704, 5.021, 15.168], [10.031, 0.36, 12.673], [7.046, 7.375, 18.575], [3.996, 10.387, 12.642], [0.469, 9.914, 14.428], [8.353, 10.015, 16.843]]}, "structure_after_r2SCAN": {"cell_angstrom": [10.5, 10.5, 28.0], "elements": "O O Si O O O O Si O O O Si O O O Si O Si Si O O O O O O O Si O Si Si O O O Si O O Si O Si O Si O O O O Si O O Si O Si O O O O Si O O Si O O Si Si O O Si Si O Si Si O O O O Hf O O O O O O O O O Hf Hf O Hf Hf O O Hf O Hf O O O Hf O Hf Hf O O O O O O Hf Hf O O O Hf Hf O O Hf O Hf O O Hf O O O Hf O O O O Hf Hf O Hf O O O Hf O O O O Hf Hf O Y Y Be O O Be O Be Be Y O O Y O O O O", "tags": "100010011000011001001011001001101010111110011001111100111000010011110011221211122212221211122112112121212221221112121211222212211112221121112121111111111111111111", "positions_angstrom": [[6.389, 9.138, 9.692], [10.329, 9.98, 5.279], [3.38, 1.358, 5.982], [6.757, 5.049, 8.176], [0.773, 9.189, 9.71], [6.169, 8.656, 5.479], [4.841, 9.188, 7.661], [3.669, 9.15, 11.678], [8.928, 6.447, 12.421], [3.032, 5.545, 5.054], [8.821, 7.913, 5.355], [7.364, 7.682, 6.023], [7.902, 3.769, 6.207], [8.274, 7.51, 10.156], [3.156, 2.014, 10.193], [0.332, 0.782, 6.098], [10.494, 8.426, 7.388], [4.185, 2.067, 8.978], [10.331, 9.633, 8.477], [9.469, 2.91, 8.203], [9.35, 4.059, 10.624], [4.723, 3.605, 8.804], [4.921, 4.082, 12.935], [5.312, 0.919, 9.214], [10.488, 4.592, 6.499], [1.016, 7.548, 5.089], [10.329, 3.45, 9.468], [3.54, 8.05, 5.717], [9.413, 3.357, 6.643], [6.038, 5.046, 12.308], [1.522, 0.846, 12.05], [0.295, 0.471, 7.701], [0.579, 2.23, 10.189], [10.304, 8.426, 5.757], [6.271, 6.331, 13.255], [1.853, 0.997, 5.662], [0.813, 8.224, 11.028], [7.323, 8.573, 12.486], [5.932, 7.948, 13.163], [8.343, 1.843, 11.904], [1.9, 2.163, 11.184], [9.912, 2.078, 5.775], [6.963, 6.157, 5.719], [5.76, 5.315, 10.713], [0.86, 4.59, 8.969], [3.625, 4.202, 5.82], [1.872, 6.428, 7.22], [2.12, 8.615, 11.892], [7.713, 8.537, 9.043], [3.809, 9.39, 10.07], [6.032, 4.325, 9.433], [9.88, 8.823, 11.788], [3.558, 1.579, 7.589], [3.666, 2.724, 5.131], [6.98, 3.158, 10.052], [5.046, 9.816, 9.139], [4.708, 7.967, 12.102], [4.324, 0.111, 5.515], [2.386, 6.914, 5.736], [5.187, 4.408, 6.188], [7.48, 7.823, 7.622], [8.537, 7.814, 11.732], [4.714, 9.126, 6.06], [2.556, 3.998, 7.044], [0.595, 6.665, 10.969], [8.055, 3.291, 11.245], [5.036, 2.96, 14.108], [2.066, 3.366, 12.202], [6.7, 4.818, 6.565], [1.29, 4.928, 7.456], [7.456, 4.209, 12.445], [8.784, 9.764, 8.916], [6.4, 6.001, 22.772], [1.15, 8.755, 21.011], [1.496, 3.829, 14.114], [1.142, 6.027, 20.82], [0.057, 4.461, 15.628], [4.59, 8.695, 18.068], [8.676, 2.345, 16.268], [4.654, 8.757, 21.0], [4.652, 0.782, 20.815], [6.4, 0.751, 22.767], [9.744, 7.441, 18.689], [2.897, 6.002, 22.766], [9.902, 9.875, 21.309], [8.148, 2.038, 22.404], [1.61, 3.844, 17.684], [8.149, 7.287, 22.402], [1.153, 0.381, 18.608], [3.012, 9.019, 15.085], [2.963, 1.343, 18.294], [4.65, 2.039, 22.398], [4.648, 3.505, 21.009], [4.79, 0.22, 18.216], [6.451, 4.951, 19.141], [9.9, 8.44, 22.836], [0.703, 9.817, 16.902], [8.226, 9.21, 18.488], [6.398, 8.442, 22.824], [5.912, 3.917, 17.403], [4.65, 7.292, 22.393], [0.114, 4.861, 13.131], [6.398, 3.192, 22.833], [5.681, 8.591, 14.586], [1.146, 3.502, 21.009], [9.897, 5.998, 22.772], [8.156, 8.752, 21.011], [1.129, 8.388, 15.536], [9.895, 4.622, 21.302], [9.896, 3.19, 22.829], [1.593, 7.08, 17.074], [9.766, 4.566, 19.121], [8.319, 5.936, 18.685], [2.896, 4.623, 21.302], [9.936, 9.986, 19.268], [2.903, 8.441, 22.823], [2.846, 5.35, 16.992], [9.903, 0.749, 22.781], [9.974, 3.619, 17.268], [2.966, 6.311, 18.999], [2.897, 3.191, 22.829], [2.903, 9.874, 21.298], [8.155, 0.776, 20.824], [4.651, 6.027, 20.816], [8.132, 4.938, 16.953], [1.148, 2.038, 22.401], [2.904, 0.75, 22.766], [0.191, 1.724, 17.529], [6.536, 10.069, 19.164], [6.103, 1.767, 13.682], [9.962, 0.759, 15.807], [6.4, 4.623, 21.303], [8.146, 3.498, 21.009], [1.147, 7.289, 22.4], [3.992, 3.729, 17.797], [10.091, 7.343, 14.992], [8.147, 6.026, 20.82], [1.339, 7.511, 19.024], [5.839, 3.492, 15.433], [2.375, 9.32, 19.13], [1.145, 0.78, 20.82], [4.918, 10.524, 16.23], [6.406, 9.874, 21.298], [5.021, 6.963, 18.74], [4.883, 5.914, 17.085], [9.062, 5.619, 14.566], [6.842, 1.116, 15.822], [4.539, 9.194, 15.415], [3.547, 2.452, 14.447], [0.736, 1.971, 14.627], [10.303, 5.791, 11.96], [8.469, 0.735, 14.178], [2.777, 2.841, 17.938], [7.513, 1.468, 13.195], [2.599, 0.506, 14.048], [6.006, 1.934, 17.772], [2.685, 5.106, 15.078], [10.01, 0.402, 12.601], [7.047, 7.52, 18.47], [3.995, 10.411, 12.576], [0.45, 9.97, 14.351], [8.346, 10.123, 16.766]]}, "run_times": ["melt and quench of 2 cells with the learned potential PET-MAD, 64 runs (162 atoms): 2,547 to 5,842 s each on 4 vCPUs (AMD EPYC, Intel Xeon).", "r²SCAN relaxation, 128 runs (162 atoms): 96 to 943 s each on 16 vCPUs (AMD EPYC, Intel Xeon).", "HSE06 single point, 4 runs (162 atoms): 410 to 901 s each on 16 vCPUs (AMD EPYC, Intel Xeon)."]}